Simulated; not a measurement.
{"formula": "Y3MnTe", "space_group": "P2_1/m", "property": "electric field gradients and quadrupole couplings", "method": {"name": "r²SCAN+rVV10", "program": "dft", "known_error": "In our tests on 74 crystals, none a known magnet or with a U, 83 quadrupole couplings lay typically 10% from the measured ones, but small ones can be far off, and in four salts with nearly degenerate d orbitals Fe's Mössbauer splittings were mostly 1.6 to 3 times too large."}, "notes": ["The gradients are for atoms at rest. Vzz is the tensor's principal value of largest size. A coupling is the size of eQVzz/h, for the isotope's tabulated quadrupole moment Q (Stone, IAEA, INDC(NDS)-0833, 2021). A site's number counts its element's sites in the structure's order.", "Spin–orbit coupling is left out, which can move the gradients at and beside Te. In our tests it moved some heavy elements' by next to nothing, and Bi's in Bi₂Se₃ by over half.", "The gradients are those of the magnetic state, whose order, uneven filling of the orbitals or slight distortion can give a site a gradient or an asymmetry that the structure's symmetry forbids. Where it makes a site's atoms differ, the largest is given. An NQR line leaves out the hyperfine field of that order, which would split it.", "The remaining notes are on the crystal's structure and ground state.", "r²SCAN+rVV10 can give a metal moments that are too large, or that the real one lacks, and can choose the wrong order."], "caution": "Some of these results are doubtful; see the notes after them.", "structure": {"cell": {"a": 8.588, "b": 3.914, "c": 8.521, "beta": 108.85}, "sites": [["Y", "2e", 0.0767, 0.25, 0.2191], ["Y", "2e", 0.3191, 0.25, 0.9215], ["Y", "2e", 0.6601, 0.25, 0.4147], ["Mn", "2e", 0.0634, 0.25, 0.5827], ["Te", "2e", 0.6264, 0.25, 0.7744]], "relaxed_in": "r²SCAN+rVV10", "starting_structure": "a calculated one from the Alexandria database"}, "values": {"sites": {"Y1": {"Vzz_1e21_V_per_m2": 3.65, "asymmetry": 0.82}, "Y2": {"Vzz_1e21_V_per_m2": -3.55, "asymmetry": 0.68}, "Y3": {"Vzz_1e21_V_per_m2": 2.6, "asymmetry": 0.1}, "Mn": {"Vzz_1e21_V_per_m2": -3.27, "asymmetry": 0.66, "Vzz_axis": "at 72° to its shortest bond (to Mn)", "isotope": "55Mn", "quadrupole_coupling_size_MHz": 26.1, "highest_NQR_line_MHz": 7.31}, "Te": {"Vzz_1e21_V_per_m2": -9.12, "asymmetry": 0.29}}}, "ground_state": {"method": "r²SCAN+rVV10", "program": "dft", "energy_above_hull_meV_per_atom": 38, "magnetic_order": "antiferromagnetic"}, "notes_on_the_results": {"notes": ["By Löwdin's projections, Mn's d orbitals hold 5.56 electrons, and dxy + dx²−y² − (dxz + dyz)/2 − dz² is −0.03, with z along the axis of Vzz. These counts move charge from anions to cations, so they compare only between sites with like neighbours, and to about 0.03 electron. A positive imbalance makes Vzz more positive, but uneven p orbitals, which aren't counted, often outweigh it.", "At Y1, Y2, Y3 and Te, a coarser mesh of k-points may change the gradient by up to a quarter, or by 0.04 × 10²¹ V/m² where it is small.", "Where the asymmetry is near 1, Vzz's sign and axis say little."]}, "run_times": {"this_property": ["r²SCAN+rVV10 single point with electric field gradients, 2 runs (20 atoms, spin-polarised): 3.8 min (168 k-points) and 4.8 min (360 k-points) on 16 vCPUs (AMD EPYC).", "r²SCAN+rVV10 single point (20 atoms, 216 k-points, spin-polarised): 4.2 min on 16 vCPUs (AMD EPYC).", "Together these used 3.4 vCPU-hours."]}}